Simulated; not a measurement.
{"property": "adsorption energy", "adsorbate": "SiH3(NSi2H6)", "adsorbate_name": "trisilylamine", "adsorbate_formula": "H9NSi3", "surface": "Ir(111), with a quarter layer of O in fcc hollows (2×2)", "series": ["Adsorption of the monoaminosilanes on Ir(111), with a quarter layer of O in fcc hollows (2×2), changing the amino group", "Adsorption of SiH3(NSi2H6) on metals with adsorbed O, changing the metal, with its usual cover of O"], "definition": "The energy of the slab with one adsorbate, less those of the relaxed clean slab and the free adsorbate, so that a negative one means binding. It has no zero-point, thermal or spin–orbit term.", "method": "Plane-wave PAW DFT, with a dipole correction and Gaussian smearing of 0.2 eV, extrapolated to none. r²SCAN+rVV10 relaxed the slabs at a cutoff of 570 eV with a shifted 2×2 mesh, and their energies are single points with a shifted 3×3 mesh. rev-vdW-DF2 and vdW-DF2 each relaxed the lowest structure and its references again, with no search of its own (so a looser form may be lower in it) and with the slab scaled to its own lattice, at 510 eV (570 for vdW-DF2). The free adsorbate is in a box, at Γ with 0.01 eV of smearing, relaxed from a conformer that the learned potential OrbMol chose. The DFT code's cutoffs are the middle of a smooth edge, and its single points have its search for lower electronic states. The slab's runs have no spin.", "slab": "The slab was cut from the bulk crystal, with 4 atomic layers. The lowest 2 are held at the bulk's places. Its cell has 64 Ir and 4 O, and one adsorbate on one side, which is 0.98 per nm².", "search": "The learned potential PET-MAD with D3 and another learned potential proposed poses from 240 starts and 48 further moves. DFT took a few steps in 17 trials, and went on to relax 7. The search was for the whole molecule, and didn't look for its reactions, whose products may lie much lower. Starts were put in contact, so a barrier may lie between the gas and a structure here.", "known_errors": "This sort of face wasn't checked against measurements. On others r²SCAN+rVV10 mostly bound small adsorbates too strongly, with mean errors of 23% for atoms, radicals and CO on bare metals, 31% for other molecules there and 41% on bare conducting compounds. Against the RPA on its own structures, on Cu, Ru, Mo and TiN, r²SCAN+rVV10 bound molecules more strongly by 0.42 eV on average (44%, in 38 cases), and atoms and radicals by 0.45 eV (12%, in 17). rev-vdW-DF2 did so by 21% and 13%. In 70 random cases, two searches that were at least as thorough as this one differed by over 0.05 eV in five (by up to 1.2 eV, or about 50%), and in a sixth only one of them found a minimum with the molecule whole. So a lower structure is missed in a few per cent or more. In 25 cases, 1.3 to 2 times the area moved the energy by 0.02 eV on average (1%), and 0.19 at most. On ten metallic faces two more held layers moved CO's and O's energies by 0.06 eV on average (2%), and by 0.13 at most. ", "adsorption_energy_eV": {"r²SCAN+rVV10": -0.83, "rev-vdW-DF2": -0.63, "vdW-DF2": -0.53}, "agreement": "The 3 functionals agree on the sign. They span 0.30 eV, or 36% of r²SCAN+rVV10's value.", "lower_product_from_another_start": {"about": "So in r²SCAN+rVV10 the whole adsorbate is at best metastable. The barrier to this wasn't calculated and may be high, and other products may lie lower.", "binding": "It is split into H4NSi3 (bonded to the surface's Ir and O) and 5 × H (bonded to the surface's Ir). Within the adsorbate 5 Si–H bonds opened. Within the slab 2 Ir–O bonds opened.", "energy_from_the_same_zero_eV": {"r²SCAN+rVV10": -7.02, "rev-vdW-DF2": -6.15, "vdW-DF2": -3.02}}, "log10_of_the_desorption_rate_per_s": {"about": "Only an estimate, which takes the binding energy for the barrier. Its prefactor of 1e16 per second is assumed, and could be off by two or three powers of ten. Each 0.1 eV of error in the energy is about another, and r²SCAN+rVV10 mostly binds too strongly, so the true rate is probably higher, and may lie outside the range. A reaction may come first.", "150 °C": {"r²SCAN+rVV10": 6, "range_over_the_functionals": [6, 10]}, "300 °C": {"r²SCAN+rVV10": 9, "range_over_the_functionals": [9, 11]}}, "in_r²SCAN+rVV10": {"geometry": {"about": "A bond here is a distance within 0.4 Å of the sum of two covalent radii, or 0.3 Å with H.", "binding": "Its N is bonded to 1 Ir of the surface.", "bonds_to_the_surface": {"adsorbate N (which had bonds to 3 Si) to surface Ir": {"ang": [2.37], "bond_index_ICOBI": [0.28]}}, "height_of_its_lowest_N_over_the_outermost_O_ang": 1.29, "its_most_changed_bonds_free_and_adsorbed_ang": {"Si–N": [[1.733, 1.812], [1.733, 1.812], [1.733, 1.811]], "Si–H": [[1.485, 1.475], [1.485, 1.475], [1.484, 1.475], [1.484, 1.476]]}, "angles_free_and_adsorbed_deg": {"at its bonded N": [[120.0, 120.0, 120.0], [105.4, 105.4, 105.5]]}, "largest_move_in_the_slab_but_for_H_ang": {"Ir": 0.18}, "shortest_distance_to_its_periodic_images_ang": 5.61}, "parts_of_the_energy_eV": {"straining_the_slab": 0.2, "straining_the_adsorbate": 0.58, "between_its_periodic_images_without_the_slab": 0.0, "joining_the_two_in_those_shapes": -1.61}, "rVV10's_term_within_the_whole_eV": -0.73, "bader_charges_e": {"net_on_the_adsorbate's_atoms": 0.19, "at_its_closest_bonds_before_and_after": {"adsorbate N (which had bonds to 3 Si)": [-2.41, -2.23], "surface Ir": [-0.06, 0.07]}}, "dipole_of_the_free_adsorbate_debye": 0.01, "work_function_clean_and_covered_eV": [5.76, 4.89], "d_band_centre_of_the_clean_site_from_the_fermi_level_eV": {"Ir": -2.27}, "structure": {"about": "In Å, from the slab's nearest atom, with z along the outward normal.", "cell_ang": [[10.844, 0.0, 0.0], [-5.422, 9.391, 0.0], [0.0, 0.0, 29.0]], "adsorbate": ["Si -1.45 -0.83 3.09", "H -1.50 -0.36 4.50", "H -1.21 -2.29 3.06", "H -2.71 -0.46 2.42", "Si 1.44 -0.83 3.09", "N 0.00 0.00 2.37", "Si 0.00 1.66 3.09", "H 1.75 -2.11 2.42", "H 2.58 0.10 3.06", "H 1.06 -1.11 4.50", "H 0.42 1.47 4.50", "H 0.96 2.57 2.43", "H -1.38 2.19 3.06"], "nearest_atoms_of_the_slab": ["Ir 0.00 0.00 0.00", "O 2.74 1.57 1.07", "O -2.73 1.59 1.06", "O -0.02 -3.16 1.07", "Ir -2.73 -0.08 -0.12", "Ir 1.42 -2.32 -0.12", "Ir 1.29 2.39 -0.12", "Ir -1.30 2.40 -0.12", "Ir -1.43 -2.32 -0.12", "Ir 2.72 -0.08 -0.12", "Ir 4.02 -2.32 -0.12", "Ir -4.03 -2.33 -0.12", "Ir 0.00 4.65 -0.12", "Ir -5.42 0.00 -0.19", "Ir 2.71 -4.70 -0.19", "Ir 2.71 4.70 -0.19"]}}, "as_the_other_functionals_relaxed_it": {"rev-vdW-DF2": {"lattice_longer_by_percent": 0.6, "bond_from_its_N_to_Ir_ang": 2.39}, "vdW-DF2": {"lattice_longer_by_percent": 4.0, "binding": "No atom of it is within bonding distance of the surface, and it has no ordinary hydrogen bond.", "distance_from_its_H_to_Ir_ang": 3.15}}, "orbital_levels_from_the_vacuum_eV": {"about": "An empty level within 1.2 eV of the vacuum is left out.", "r²SCAN+rVV10": {"free_adsorbate": {"highest_filled": -6.68}}}, "runs_below": "They are those on the slab with its adsorbate, and any that ran out of memory. The references' had like inputs, and are left out with their warnings. The first steps were stopped after six on purpose, which the DFT code can call a failure.", "run_times": ["relaxations with a learned potential, and not DFT (81 atoms): 40 s on one shared H100.", "search for poses with the learned potential PET-MAD-S 1.6.0 and D3 (81 atoms): 1,251 s on 16 vCPUs (AMD EPYC).", "r²SCAN+rVV10 first steps from several poses in the DFT code, 5 runs (81 atoms): 600 to 2,775 s each on 8 vCPUs (AMD EPYC, Intel Xeon).", "r²SCAN+rVV10 relaxation, 7 runs (81 atoms): 296 to 2,289 s each on 8 vCPUs (AMD EPYC, Intel Xeon).", "r²SCAN+rVV10 single point, 2 runs (81 atoms): 603 to 693 s each on 8 vCPUs (AMD EPYC, Intel Xeon).", "rev-vdW-DF2 relaxation, 2 runs (81 atoms): 158 to 308 s each on 8 vCPUs (AMD EPYC, Intel Xeon).", "rev-vdW-DF2 single point, 2 runs (81 atoms): 126 to 198 s each on 8 vCPUs (AMD EPYC, Intel Xeon).", "vdW-DF2 relaxation, 2 runs (81 atoms): 420 to 1,091 s each on 8 vCPUs (AMD EPYC, Intel Xeon).", "vdW-DF2 single point, 2 runs (81 atoms): 71 to 85 s each on 16 vCPUs (AMD EPYC)."]}